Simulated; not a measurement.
{"formula": "Mg2NiRuGe2", "space_group": "Ibam", "property": "Mössbauer parameters", "of": {"nucleus": "99Ru"}, "method": {"name": "r²SCAN", "program": "dft", "known_error": "In our tests its isomer shifts missed 11 measured ones by 0.06 mm/s on average, of a range of 1.9."}, "notes": ["The parameters are for atoms at rest. Velocities are for the γ ray of 89.4 keV. The coupling is eQVzz, for the excited level's tabulated quadrupole moment Q of +231 mb (Stone, IAEA, INDC(NDS)-0833, 2021).", "The isomer shift is against Ru metal, from the density at the nucleus by a straight line that is fitted to the measured shifts of 11 sites. Four of those are complex ions, which we calculated in salts of our own choice. We haven't compared this nucleus's calculated couplings with measured ones."], "values": {"sites": {"Ru": {"isomer_shift_mm_per_s": -0.39, "quadrupole_coupling_mm_per_s": -0.53, "Vzz_1e21_V_per_m2": -6.8, "asymmetry": 0.73, "Vzz_axis": "along c"}}}, "structure": {"cell": {"a": 5.604, "b": 12.036, "c": 5.847}, "sites": [["Mg", "8j", 0.247, 0.1573, 0], ["Ni", "4a", 0, 0, 0.25], ["Ru", "4b", 0.5, 0, 0.25], ["Ge", "8j", 0.2467, 0.886, 0]], "relaxed_in": "r²SCAN", "starting_structure": "a calculated one from the Alexandria database"}, "ground_state": {"method": "r²SCAN", "program": "dft", "energy_above_hull_meV_per_atom": 8, "magnetic_order": "none"}, "notes_on_the_results": {"notes": ["By Löwdin's projections, Ru's d orbitals hold 7.70 electrons, and dxy + dx²−y² − (dxz + dyz)/2 − dz² is +0.06, with z along the axis of Vzz. These counts move charge from anions to cations, so they compare only between sites with like neighbours, and to about 0.03 electron. A positive imbalance makes Vzz more positive, but uneven p orbitals, which aren't counted, often outweigh it."]}, "run_times": {"this_property": ["r²SCAN single point with electric field gradients (12 atoms, 972 k-points): 20 s on 16 vCPUs (AMD EPYC).", "r²SCAN single point with electric field gradients (12 atoms, 432 k-points): 37 s on 4 vCPUs (AMD EPYC).", "r²SCAN single point (12 atoms, 432 k-points): 47 s on 4 vCPUs (AMD EPYC).", "Together these used 11 vCPU-minutes."]}}